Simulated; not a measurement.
{"material": "amorphous SiO₂/largely crystalline HfO₂ with an oxide layer of 50% W and 50% Zr, at 10.9×10¹⁴ cations/cm²", "family": "thinner and thicker dipole layers between amorphous silica and largely crystalline hafnia", "design": {"dopant": "Zr", "codopant": "W", "share": 50, "cations": 12}, "added_cations_1e14_per_cm2": {"W": 5.44, "Zr": 5.44}, "method": "Learned potentials made this structure. NEP89 quenched the two films, and PET-MAD relaxed them, and then, with every mass set to 25 u, melted the middle of the stack at 5000 K, held it at 3200 K for 4.5 ps, cooled it to 1400 K in 9 ps and then to 100 K, and relaxed it. r²SCAN at 500 eV (PAW, Γ point, dipole correction) then relaxed it for up to 12 steps, towards 0.12 eV/Å. Atoms tagged 0 stayed where the potentials put them, and those tagged 2 moved as one body. The undoped stacks' and crystalline oxides' values were calculated beforehand in the DFT code, with the same PAW files. A threshold shift is the vacuum step of a blank, which is the same stack with a layer of HfO₂, less this stack's. The blank's layer has as many cations as this one. What HSE06 adds to the blank is taken from a blank with eight. No cell was tested for whether bonds still join the silica to the hafnia.", "check_against_measurements": "At this dose the method failed its check. With La, Al and Y, mean shifts from the blank were 0.37 V off, where predicting no shift gives 0.29, though the three came out in the measured order. From the stack with no layer, which wasn't the check's zero, they were 0.20 V off. The measured values were interpolated or scaled from other doses, and the other elements and quantities are unchecked at this one. No measured shift was compared for W. No measured shift was compared for Zr.", "limits": "There is no silicon channel, gate metal or fixed charge, and the layer was put at the interface by hand. The potentials have no explicit long-range electrostatics. PET-MAD's energies favour large dipoles more than r²SCAN's do, so it probably exaggerates differences between layers. The slab's free faces can set its gap. The melt's height is fixed by an assumed volume for each oxide, which the added thickness mostly repeats.", "note": "This is one small glass. Its step scatters from glass to glass by 0.6 to 1.2 V, depending on the layer, so only the mean of many is a prediction. A state's shares are as the DFT code divides it among the atoms, and another division would give other shares.", "zero_of_the_shifts": "The blank only adds HfO₂ to HfO₂, which should shift nothing, yet its vacuum step lies 0.41 ± 0.05 V from that of the stack with no layer, for an unknown cause. So the zero of these shifts is unsure by about that much, and those from the blank were mostly more negative than the measured ones. This layer's mean shift is negative from the blank and positive from the stack with no layer, so the calculation doesn't show which way it moves a threshold.", "threshold_shift_of_all_cells_V": {"mean": -0.16, "standard_error": 0.068, "cells": 128, "mean_from_the_stack_with_no_layer": 0.25}, "r2SCAN": {"vacuum_step_hafnia_less_silica_eV": -1.629, "slab_gap_eV": 2.678, "highest_filled_state_shares": {"Si": 0.0, "O": 0.96, "Hf": 0.04, "Zr": 0.0, "W": 0.0}, "lowest_empty_state_shares": {"Si": 0.01, "O": 0.36, "Hf": 0.05, "Zr": 0.01, "W": 0.57}, "threshold_shift_V": 0.314, "largest_force_left_eV_per_angstrom": 0.094, "dopants": {"W": {"effective_coordination_number": 4.38, "oxygen_bond_angstrom": 1.823, "share_of_its_oxygens_on_Si": 0.07, "share_of_its_oxygens_on_Hf": 0.56}, "Zr": {"effective_coordination_number": 5.7, "oxygen_bond_angstrom": 2.107, "share_of_its_oxygens_on_Si": 0.2, "share_of_its_oxygens_on_Hf": 0.66}}, "Si_O_Si_bridges": 42, "oxygens_on_one_Si": 12, "O_O_bonds": 0}, "structure_from_the_learned_potentials": {"cell_angstrom": [10.5, 10.5, 32.0], "elements": "Si Si Si Si O Si O O O O O O O O Si O Si O O O O Si Si O Si O Si Si O Si O Si O O Si O O Si Si O Si O O O Si O Si O O O O O O O O Si O O O Si O O O O O O Si O O O Si O O O O Hf Hf Hf O O Hf O Hf O Hf O O Hf O O Hf Hf O O Hf Hf O O Hf Hf O O O O Hf O O Hf O Hf O O Hf O O O O O O O Hf O O O O Hf Hf O O O O O Hf Hf O O O O O O O O Hf Hf O Zr O Zr W O O O O Zr O O O O O O W W O O O Zr W Zr O O O W O O O O O W O O O O O O Zr O", "tags": "101101010100101010011001100100000010100100011100110111110010110101011110122222222111122111122121111111221112212121212212111211212211122212122222111111111111111111111111111111111111111111", "positions_angstrom": [[6.145, 0.688, 12.79], [0.029, 0.477, 6.401], [4.098, 1.205, 11.145], [1.365, 1.118, 10.068], [0.359, 4.674, 5.762], [0.523, 3.046, 12.159], [9.82, 3.483, 7.784], [0.604, 2.117, 13.455], [0.684, 6.24, 7.972], [6.718, 1.113, 11.326], [0.181, 1.954, 5.75], [3.672, 9.9, 8.053], [0.131, 7.566, 10.13], [10.15, 7.222, 5.773], [4.438, 3.973, 9.65], [7.643, 7.976, 5.851], [10.339, 6.162, 9.331], [6.54, 6.491, 7.649], [8.519, 3.264, 5.481], [4.653, 10.397, 10.342], [0.897, 8.645, 12.449], [5.299, 6.483, 8.661], [2.772, 0.63, 7.452], [9.834, 4.135, 12.353], [8.198, 1.406, 10.694], [7.267, 3.893, 7.703], [9.726, 9.904, 8.922], [1.935, 5.065, 11.022], [4.418, 3.445, 8.153], [9.18, 8.419, 6.278], [9.658, 9.838, 5.602], [4.358, 3.107, 6.582], [4.987, 6.878, 5.57], [2.139, 1.494, 8.68], [9.093, 5.242, 13.245], [1.559, 10.446, 6.61], [6.862, 5.344, 15.73], [0.732, 6.16, 6.342], [6.57, 6.749, 6.061], [5.068, 7.953, 9.345], [3.713, 6.039, 6.233], [9.44, 8.628, 7.897], [3.912, 6.239, 7.837], [4.572, 2.661, 10.58], [4.002, 9.18, 9.498], [3.048, 5.883, 19.756], [8.556, 4.02, 8.658], [9.779, 0.637, 7.846], [4.592, 1.142, 12.688], [9.208, 6.779, 12.718], [2.232, 6.563, 5.84], [0.47, 2.318, 10.669], [5.497, 5.236, 9.712], [9.037, 1.451, 12.077], [8.273, 2.838, 9.832], [1.449, 7.95, 11.089], [7.074, 5.351, 5.41], [8.817, 5.601, 8.981], [7.579, 4.684, 13.352], [9.993, 3.36, 6.173], [0.527, 5.019, 10.222], [2.503, 0.966, 11.2], [3.708, 4.437, 5.885], [0.58, 10.188, 9.811], [3.584, 1.677, 6.493], [2.116, 6.547, 11.613], [7.146, 3.866, 6.079], [3.043, 4.678, 9.96], [2.656, 8.638, 10.24], [8.526, 10.495, 9.873], [1.241, 8.301, 17.188], [5.812, 2.971, 5.848], [1.405, 10.344, 22.894], [0.849, 6.538, 26.537], [7.852, 6.538, 26.53], [4.352, 10.419, 25.059], [6.101, 2.584, 26.16], [7.851, 10.421, 25.061], [6.101, 4.054, 24.767], [9.603, 6.582, 24.574], [9.6, 2.583, 26.166], [4.75, 8.322, 19.628], [2.747, 1.568, 22.441], [9.297, 2.513, 17.763], [10.136, 8.089, 13.861], [6.102, 6.582, 24.574], [9.602, 4.054, 24.776], [2.731, 5.173, 21.781], [3.129, 7.294, 21.729], [4.308, 4.921, 22.944], [9.05, 7.346, 19.118], [7.852, 5.169, 25.057], [7.847, 3.731, 26.587], [9.827, 0.416, 21.418], [0.852, 5.171, 25.062], [6.883, 3.495, 14.74], [7.424, 2.406, 22.314], [1.052, 2.539, 22.823], [9.696, 2.171, 22.411], [3.337, 2.172, 19.265], [8.721, 5.984, 17.52], [10.283, 8.047, 22.279], [2.598, 1.334, 24.577], [2.6, 9.307, 24.776], [8.611, 9.286, 21.503], [0.619, 4.426, 17.852], [0.59, 0.242, 15.116], [0.849, 10.421, 25.062], [6.103, 1.331, 24.577], [6.138, 3.978, 22.546], [2.597, 6.585, 24.579], [7.582, 0.89, 18.754], [4.351, 5.17, 25.058], [0.287, 7.293, 17.998], [4.353, 6.536, 26.532], [0.849, 9.83, 17.6], [9.6, 9.306, 24.771], [4.352, 3.729, 26.585], [2.805, 3.382, 20.882], [6.102, 9.303, 24.77], [6.094, 0.744, 22.352], [7.777, 5.157, 22.966], [9.552, 9.245, 19.612], [0.851, 1.288, 26.537], [6.734, 10.039, 20.784], [9.918, 3.866, 19.337], [2.601, 2.583, 26.162], [7.803, 10.312, 23.033], [7.85, 8.98, 26.587], [0.848, 8.981, 26.588], [9.553, 3.933, 21.481], [4.54, 0.626, 18.98], [1.664, 8.453, 22.572], [2.6, 7.833, 26.164], [4.352, 8.978, 26.586], [0.851, 3.731, 26.59], [0.155, 2.177, 19.982], [7.851, 1.288, 26.536], [4.278, 0.022, 22.923], [4.35, 1.287, 26.531], [2.601, 4.056, 24.773], [9.6, 1.334, 24.58], [6.102, 7.832, 26.16], [9.6, 7.832, 26.16], [7.855, 4.063, 19.268], [9.49, 5.944, 22.102], [5.933, 5.204, 20.873], [7.144, 9.501, 15.109], [7.104, 6.851, 16.61], [5.87, 7.949, 15.916], [7.279, 8.038, 18.228], [4.719, 3.882, 14.897], [5.834, 5.814, 18.015], [0.101, 5.719, 16.512], [6.339, 10.464, 16.753], [2.48, 2.172, 15.455], [3.078, 9.956, 16.066], [2.675, 7.988, 17.944], [2.396, 0.84, 20.574], [4.821, 2.378, 22.184], [3.219, 3.782, 15.838], [6.174, 4.556, 19.232], [1.858, 1.472, 18.022], [1.769, 8.838, 20.415], [1.902, 3.945, 12.181], [9.407, 1.24, 14.02], [1.835, 0.59, 16.313], [6.073, 9.946, 18.728], [3.512, 3.598, 17.557], [2.104, 5.132, 15.606], [9.855, 5.461, 14.706], [3.13, 7.69, 19.753], [8.95, 9.638, 13.829], [8.642, 0.342, 15.978], [6.235, 9.677, 13.359], [8.361, 7.772, 15.563], [0.9, 7.78, 15.676], [7.916, 1.605, 17.119], [8.195, 7.33, 21.006], [6.903, 1.53, 13.974], [6.596, 2.794, 16.783], [10.078, 5.857, 20.09], [0.997, 5.539, 22.739], [8.691, 2.781, 15.21], [0.603, 0.278, 19.696], [5.215, 3.092, 19.332]]}, "structure_after_r2SCAN": {"cell_angstrom": [10.5, 10.5, 32.0], "elements": "Si Si Si Si O Si O O O O O O O O Si O Si O O O O Si Si O Si O Si Si O Si O Si O O Si O O Si Si O Si O O O Si O Si O O O O O O O O Si O O O Si O O O O O O Si O O O Si O O O O Hf Hf Hf O O Hf O Hf O Hf O O Hf O O Hf Hf O O Hf Hf O O Hf Hf O O O O Hf O O Hf O Hf O O Hf O O O O O O O Hf O O O O Hf Hf O O O O O Hf Hf O O O O O O O O Hf Hf O Zr O Zr W O O O O Zr O O O O O O W W O O O Zr W Zr O O O W O O O O O W O O O O O O Zr O", "tags": "101101010100101010011001100100000010100100011100110111110010110101011110122222222111122111122121111111221112212121212212111211212211122212122222111111111111111111111111111111111111111111", "positions_angstrom": [[6.173, 0.646, 12.806], [0.029, 0.477, 6.401], [4.135, 1.197, 11.147], [1.394, 1.081, 10.059], [0.359, 4.674, 5.762], [0.591, 2.988, 12.126], [9.82, 3.483, 7.784], [0.711, 2.051, 13.42], [0.684, 6.24, 7.972], [6.757, 1.121, 11.367], [0.181, 1.954, 5.75], [3.672, 9.9, 8.053], [0.156, 7.55, 10.124], [10.15, 7.222, 5.773], [4.454, 3.964, 9.646], [7.643, 7.976, 5.851], [10.344, 6.15, 9.326], [6.54, 6.491, 7.649], [8.519, 3.264, 5.481], [4.688, 10.391, 10.34], [0.92, 8.573, 12.442], [5.299, 6.483, 8.661], [2.772, 0.63, 7.452], [9.878, 4.043, 12.275], [8.226, 1.406, 10.699], [7.267, 3.893, 7.703], [9.726, 9.904, 8.922], [1.949, 5.04, 10.991], [4.418, 3.445, 8.153], [9.18, 8.419, 6.278], [9.658, 9.838, 5.602], [4.358, 3.107, 6.582], [4.987, 6.878, 5.57], [2.139, 1.494, 8.68], [9.129, 5.155, 13.132], [1.559, 10.446, 6.61], [6.894, 5.323, 15.558], [0.732, 6.16, 6.342], [6.57, 6.749, 6.061], [5.083, 7.955, 9.344], [3.713, 6.039, 6.233], [9.44, 8.628, 7.897], [3.912, 6.239, 7.837], [4.605, 2.658, 10.59], [4.021, 9.181, 9.49], [3.368, 5.542, 19.558], [8.556, 4.02, 8.658], [9.779, 0.637, 7.846], [4.626, 1.112, 12.695], [9.189, 6.686, 12.593], [2.232, 6.563, 5.84], [0.495, 2.277, 10.644], [5.498, 5.237, 9.719], [9.082, 1.415, 12.079], [8.284, 2.838, 9.845], [1.481, 7.918, 11.069], [7.074, 5.351, 5.41], [8.817, 5.601, 8.981], [7.66, 4.504, 13.318], [9.993, 3.36, 6.173], [0.535, 5.004, 10.209], [2.539, 0.948, 11.188], [3.708, 4.437, 5.885], [0.589, 10.168, 9.805], [3.584, 1.677, 6.493], [2.155, 6.517, 11.581], [7.146, 3.866, 6.079], [3.042, 4.641, 9.927], [2.679, 8.641, 10.24], [8.534, 10.494, 9.881], [1.493, 7.994, 17.049], [5.812, 2.971, 5.848], [1.847, 9.92, 22.769], [1.279, 6.104, 26.401], [8.283, 6.104, 26.394], [4.782, 9.985, 24.924], [6.532, 2.15, 26.024], [8.282, 9.987, 24.925], [6.532, 3.62, 24.631], [10.034, 6.149, 24.438], [10.031, 2.149, 26.031], [5.084, 7.946, 19.428], [3.159, 1.176, 22.347], [9.731, 1.998, 17.711], [10.155, 7.923, 13.801], [6.533, 6.148, 24.438], [10.032, 3.621, 24.64], [3.177, 4.849, 21.629], [3.532, 6.95, 21.528], [4.748, 4.554, 22.788], [9.351, 6.972, 18.994], [8.282, 4.735, 24.921], [8.278, 3.297, 26.451], [10.272, -0.08, 21.354], [1.282, 4.737, 24.927], [7.055, 3.382, 14.786], [7.85, 2.015, 22.166], [1.453, 2.132, 22.724], [10.13, 1.782, 22.2], [3.667, 1.82, 19.178], [8.929, 5.832, 17.26], [10.662, 7.658, 22.138], [3.028, 0.901, 24.441], [3.031, 8.873, 24.64], [8.984, 8.87, 21.391], [0.771, 4.087, 17.608], [0.77, 0.044, 14.999], [1.28, 9.987, 24.927], [6.534, 0.898, 24.441], [6.565, 3.608, 22.355], [3.028, 6.152, 24.443], [7.797, 0.734, 18.756], [4.782, 4.736, 24.922], [0.606, 6.941, 17.88], [4.784, 6.102, 26.397], [1.111, 9.521, 17.472], [10.031, 8.872, 24.635], [4.783, 3.295, 26.449], [3.172, 3.048, 20.755], [6.533, 8.87, 24.634], [6.499, 0.373, 22.24], [8.18, 4.775, 22.826], [9.879, 8.851, 19.476], [1.281, 0.855, 26.402], [7.106, 9.667, 20.658], [10.314, 3.497, 19.261], [3.032, 2.149, 26.027], [8.19, 9.891, 22.902], [8.28, 8.546, 26.452], [1.279, 8.547, 26.452], [9.971, 3.603, 21.385], [4.79, 0.202, 18.92], [2.052, 8.049, 22.406], [3.03, 7.4, 26.028], [4.782, 8.544, 26.451], [1.282, 3.298, 26.454], [0.394, 1.778, 20.045], [8.282, 0.855, 26.4], [4.695, -0.374, 22.796], [4.781, 0.853, 26.396], [3.032, 3.622, 24.638], [10.031, 0.9, 24.444], [6.532, 7.398, 26.024], [10.031, 7.399, 26.024], [8.329, 3.797, 19.079], [9.889, 5.578, 21.972], [6.349, 4.667, 20.6], [7.262, 9.447, 15.025], [7.258, 6.744, 16.538], [6.018, 7.931, 16.012], [7.572, 7.81, 18.188], [4.899, 3.563, 14.979], [6.161, 5.511, 17.932], [0.317, 5.467, 16.337], [6.618, 10.453, 16.733], [2.494, 2.051, 15.46], [3.331, 9.882, 15.868], [2.964, 7.702, 17.74], [2.711, 0.504, 20.487], [5.219, 1.992, 22.042], [3.363, 3.578, 15.861], [6.581, 4.079, 18.913], [2.112, 1.169, 17.988], [2.107, 8.477, 20.258], [1.936, 3.923, 12.154], [9.571, 1.093, 13.968], [1.991, 0.359, 16.231], [6.394, 9.66, 18.683], [3.675, 3.36, 17.573], [2.358, 5.009, 15.568], [9.968, 5.428, 14.541], [3.457, 7.339, 19.54], [9.016, 9.524, 13.731], [8.846, 0.178, 15.889], [6.262, 9.614, 13.33], [8.453, 7.693, 15.432], [1.046, 7.566, 15.543], [8.172, 1.4, 17.11], [8.552, 6.924, 20.891], [6.941, 1.407, 14.046], [7.01, 2.87, 16.96], [10.445, 5.497, 19.925], [1.44, 5.195, 22.564], [8.851, 2.624, 15.204], [0.937, -0.113, 19.616], [5.551, 2.662, 19.151]]}, "run_times": ["melt and quench of 2 cells with the learned potential PET-MAD, 64 runs (186 atoms): 4,592 to 6,851 s each on 4 vCPUs (AMD EPYC).", "r²SCAN relaxation, 128 runs (186 atoms): 148 to 1,033 s each on 16 vCPUs (AMD EPYC, Intel Xeon).", "HSE06 single point, 4 runs (186 atoms): 611 to 1,264 s each on 16 vCPUs (AMD EPYC, Intel Xeon)."]}